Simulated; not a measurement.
{"formula": "Dy2CuGe4O12", "space_group": "P-1", "property": "refractive index and optical absorption", "method": {"name": "r²SCAN by independent particles, moved to HSE06's gap, without excitons, local fields, phonons or spin–orbit coupling", "program": "our DFT code", "known_error": "We have no test on magnets or with 4f electrons held in the core, and in our tests on 54 other crystals with direct gaps over 1.2 eV, it missed the refractive index measured below the gap by 3% on average."}, "notes": ["The onsets share the error of HSE06's gap. In our tests on nine magnetic oxides of copper, HSE06's gap was always wider than the measured one, by 1.4 eV on average.", "Coordinates of k are in the reciprocal axes of the conventional cell.", "The remaining notes are on the crystal's structure and ground state.", "Dy is calculated as trivalent, with its 4f electrons held in the core, so their moment and levels are left out. Its PAW file is pslibrary's, regenerated with an added f projector that was set by agreement with VASP.", "r²SCAN can choose the wrong magnetic order, or give one to a crystal that really has none."], "caution": "Some of these results are doubtful; see the notes after them.", "values": {"refractive_index_at_long_wavelengths": 1.74, "electronic_permittivity": 3.03, "refractive_index_at_589_nm": 1.76, "refractive_index_at_589_nm_by_polarisation": {"at 34° from b": 1.71, "at 22° from c": 1.78, "at 51° from a": 1.78}, "birefringence_at_long_wavelengths": 0.065, "birefringence_at_589_nm": 0.07, "abbe_number": 56, "onset_of_direct_absorption_at_1_per_μm_eV": 5.33, "onset_above_band_gap_eV": 1.04, "onset_of_direct_absorption_at_10_per_μm_eV": 5.88, "direct_absorption_at_589_nm_per_μm": 0, "efficiency_of_an_ideal_solar_cell_0.5_μm_thick_by_direct_absorption_percent": 0.0}, "structure": {"cell": {"a": 4.921, "b": 7.199, "c": 7.908, "alpha": 66.46, "beta": 87.18, "gamma": 77.35}, "sites": [["Dy", "2i", 0.0476, 0.7686, 0.4532], ["Cu", "1a", 0, 0, 0], ["Ge", "2i", 0.4203, 0.3826, 0.7951], ["Ge", "2i", 0.461, 0.1665, 0.2229], ["O", "2i", 0.218, 0.4222, 0.6062], ["O", "2i", 0.228, 0.0651, 0.3885], ["O", "2i", 0.2476, 0.0076, 0.7977], ["O", "2i", 0.2525, 0.7736, 0.1918], ["O", "2i", 0.2664, 0.3046, 0.0103], ["O", "2i", 0.4134, 0.6556, 0.7137]], "relaxed_in": "r²SCAN", "starting_structure": "a measured one from the Crystallography Open Database"}, "ground_state": {"method": "r²SCAN", "program": "our DFT code", "energy_above_hull_meV_per_atom": 24, "magnetic_order_without_4f_moments": "ferromagnetic", "kind_of_order_is_decided_in_this_method": false}, "notes_on_the_results": {"notes": ["Every transition is moved up by 2.39 eV, which makes the least direct gap 4.60 eV, as in HSE06. The band gap in HSE06 is 4.29 eV, and without a phonon or the flip of a spin nothing is absorbed between the two.", "The transition across r²SCAN's least direct gap, at a point near k = (−0.11, 0.15, 0.46), is weak: its Kane energy 2|p|²/m is 0.01 eV, as a mean over polarisations. No transition at that point up to 3.0 eV higher has a mean Kane energy of 1 eV.", "Direct absorption that is under 1 per μm, but can still matter in a thick piece, begins at the least direct gap of 4.60 eV.", "Some polarisation reaches 1 per μm at 4.64 eV, and each has done so by 5.45 eV. But they don't all reach it at once until 5.62 eV.", "Up to 12 eV, the mean ε₂, smoothed, has a peak of 0.76 at 6.0 eV.", "The shift exceeds the gap that it corrects, so the strength of the absorption near the edge is uncertain. Where that absorption is strong, the index is uncertain too, even at long wavelengths. In a magnet one shift for all transitions is crude, and those within an ion's own shell, which colour many such crystals, are missing. The 4f electrons of Dy are held in the core, so every transition from or to them is missing, and the real crystal can absorb light below these onsets.", "The remaining notes are on the crystal's structure and ground state.", "The magnetic order is undecided, since the lowest states are too close to rank with confidence.", "The gap depends on the order: in r²SCAN and on the same k-points, another state, with opposed spins and no net moment, has a gap that is 0.08 eV wider.", "Without a U, the gap in r²SCAN of a compound with moments on an open d shell can be several times too narrow."]}, "run_times": {"this_property": ["Our DFT code, HSE06 single point with band energies (19 atoms, 40 k-points, bands at 6 k-points, spin-polarised): 12 min on 16 vCPUs (AMD EPYC).", "Our DFT code, r²SCAN single point with independent-particle optics, 2 runs (19 atoms, 192 k-points, spin-polarised): 60 s (1 k-point for the optics, 37 empty bands) and 8.2 min (65 empty bands) on 16 vCPUs (AMD EPYC).", "Together these used 5.7 vCPU-hours."]}}